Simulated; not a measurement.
{"formula": "Cs3AgCo2Br8", "space_group": "P-3m1", "property": "refractive index and optical absorption", "method": {"name": "r²SCAN+U+rVV10 by independent particles, moved to HSE06's gap, without excitons, local fields, phonons or spin–orbit coupling", "program": "dft", "known_error": "We have no test on magnets, and in our tests on 54 other crystals with direct gaps over 1.2 eV, it missed the refractive index measured below the gap by 3% on average."}, "notes": ["In a magnet one shift for all transitions is crude, and those within an ion's own shell, which colour many such crystals, are missing.", "The onsets share the error of HSE06's gap. In our tests on 44 magnetic insulators of 3d metals, HSE06 missed the measured gap, mostly an edge of absorption, by 0.7 eV on average, and was usually too wide.", "The remaining notes are on the crystal's structure and ground state.", "In our tests on five chlorides and bromides, the gap in r²SCAN with a U was up to 1.5 eV too narrow.", "r²SCAN+U+rVV10 can choose the wrong magnetic order, or give one to a crystal that really has none."], "caution": "Some of these results are doubtful; see the notes after them.", "structure": {"cell": {"a": 7.566, "c": 9.86}, "sites": [["Cs", "1a", 0, 0, 0], ["Cs", "2d", "1/3", "2/3", 0.3746], ["Ag", "1b", 0, 0, 0.5], ["Co", "2d", "1/3", "2/3", 0.7849], ["Br", "2d", "1/3", "2/3", 0.0244], ["Br", "6i", 0.1641, 0.8359, 0.6864]], "relaxed_in": "r²SCAN+U+rVV10 (U = 2.3 eV on Co)", "starting_structure": "a calculated one from the Alexandria database"}, "values": {"refractive_index_at_long_wavelengths": 1.79, "electronic_permittivity": 3.21, "refractive_index_at_589_nm": 1.84, "refractive_index_at_589_nm_by_polarisation": {"across c": 1.83, "along c": 1.86}, "birefringence_at_long_wavelengths": 0.033, "birefringence_at_589_nm": 0.035, "abbe_number": 25, "onset_of_direct_absorption_at_1_per_μm_eV": 3.92, "onset_above_band_gap_eV": 0.4, "onset_of_direct_absorption_at_10_per_μm_eV": 4.25, "direct_absorption_at_589_nm_per_μm": 0, "efficiency_of_an_ideal_solar_cell_0.5_μm_thick_by_direct_absorption_percent": 0.3}, "ground_state": {"method": "r²SCAN+U+rVV10", "program": "dft", "energy_above_hull_meV_per_atom": 31, "magnetic_order": "antiferromagnetic"}, "notes_on_the_results": {"notes": ["Every transition is moved up by 0.96 eV, which makes the least direct gap 3.54 eV, as in HSE06. The band gap in HSE06 is 3.52 eV, and without phonons nothing is absorbed between the two.", "The transition across r²SCAN+U+rVV10's least direct gap is forbidden or nearly so: its Kane energy 2|p|²/m is under 0.01 eV. The first transition at that point whose mean Kane energy is 1 eV or more lies 1.47 eV higher.", "Direct absorption that is under 1 per μm, but can still matter in a thick piece, begins at the least direct gap of 3.54 eV.", "Some polarisation reaches 1 per μm at 3.81 eV, and at 4.03 eV all of them do, a spread of 0.22 eV. By axis, it is first reached at 3.83 eV across c and 4.03 eV along c.", "Up to 11 eV, the mean ε₂, smoothed by 0.1 eV, has peaks of 1.6 at 4.5 eV, 1.2 at 5.1 eV and 3.7 at 9.8 eV.", "The order of its spins splits polarisations that the given structure makes alike, so the spread of the onsets is unsure, and the birefringence may owe something to that order."]}, "run_times": {"this_property": ["HSE06 single point with band energies (28 atoms, 8 k-points, bands at 4 k-points, spin-polarised): 1.8 min on 32 vCPUs (Intel Xeon).", "r²SCAN+U+rVV10 single point with independent-particle optics (28 atoms, 72 k-points, 322 bands, k·p interpolation between the k-points, spin-polarised): 7.1 min on 16 vCPUs (Intel Xeon).", "r²SCAN+U+rVV10 single point with independent-particle optics (28 atoms, 72 k-points, 1 k-point for the optics, 87 empty bands, spin-polarised): 3.1 min on 16 vCPUs (Intel Xeon).", "Together these used 3.7 vCPU-hours."]}}